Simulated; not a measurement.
{"film": "IrAl", "face": "IrAl(110)", "precursor": "Ir(CH2CHCH2)(CO)3", "co_reactants": ["AlI3", "H2"], "about": "A calculated cycle of thermal atomic layer deposition (ALD), in growth on one face of the film itself, so it says nothing of nucleation on another material. Its values are calculated, and use a measurement only where they say so. The precursor and the process may never have been tried, and volatility wasn't calculated. * marks an adsorbed species, (g) a gas and (s) a solid. Formulas show which atoms are joined, and no multiple bonds.", "caveat": "In rev-vdW-DF2's tests of this slab with Cl, CO and an adatom, a finer k-mesh than the energies' moved an energy of adsorption by up to 0.04 eV (2.2%), a wider cell (where the site was the same) by 0.02 eV (1.0%), and more held layers by 0.08 eV (4.1%), where the percentages are of those energies' mean size.", "series": ["Thermal ALD on IrAl(110) with AlI3 and then H2, in which the metal's precursor changes", "Thermal ALD on IrAl(110) from Ir(CH2CHCH2)(CO)3, in which the co-reactant changes", "Thermal ALD from Ir(CH2CHCH2)(CO)3 and AlI3 and then H2, in which the film or its face changes"], "conditions": "Ir(CH2CHCH2)(CO)3 at 10 Pa for 2 s, then AlI3 at 100 Pa for 10 s, then H2 at 100 Pa for 10 s, each followed by 5 s in vacuum. Single AlI3 units are in equilibrium with larger molecules, which are taken to land as such units with no barrier.", "method": {"slab": "The slab was cut from the crystal at rev-vdW-DF2's lattice (a = 3.006 Å), and is 6.5 Å thick, with its lowest 50% of atoms held and Al and Ir outermost. In rev-vdW-DF2 it had the lowest surface energy, by only 1 to 3%, of 8 endings of 5 low-index faces that aren't polar, each in its smallest cell, at chemical potentials midway between those of the film's equilibria with its two neighbouring solids.", "dft": "Plane-wave PAW DFT in our DFT code. Each adsorbed fragment and each step was calculated alone on a slab about 11 to 14 Å wide. Learned potentials proposed poses and paths, and rev-vdW-DF2 gave the structures and the adsorbates' harmonic vibrations. r²SCAN+rVV10, optB88-vdW and RPBE are single points on those. optB88-vdW is close kin to rev-vdW-DF2, so their agreement shows little. RPBE has no dispersion, and can leave a molecule unbound on those structures, which acts as a false barrier to its landing, so its kinetics means little for bulky precursors.", "network": "The steps were listed by rule: the loss of each ligand, the scissions of small fragments, chosen transfers of H and of ligands, and the ways to volatile products. A step outside that list may be faster. A metal complex or silane that any of our cycles doses is taken only in the pose in which it lands, even where a step makes it on the face. Some have a form that is lower by 0.2 to about 2 eV, so such a step can be far too slow. A larger ligand breaks down only by the one or two routes that a rough search with the learned potential PET-MAD found easiest, and takes H in one order. That choice matters: for one Ru precursor, adding other cycles' carbon fragments cut the growth 7 to 600 times, and the precursor's own deposition thousands of times. The co-reactant by itself runs on all this cycle's steps, which depend on the precursor's ligands, so its own deposit, and whether growth counts as self-limited, can differ greatly between cycles on one face.", "rates": "Harmonic transition-state theory, on the adsorbates' own modes less a saddle's lowest, with those under 50 cm⁻¹ raised to that, and ideal gases with their full entropy. There's no tunnelling, and equivalent paths count once. Diffusion and a molecule's landing in its adsorbed state are assumed to have no barrier. An atom joins or leaves a solid, with no barrier, as a bare adatom. On a flat face a lone one usually lies well above the solid, so the last ligand may leave more easily at a real step or island. A metal atom can also do so with one of the face's O, as at a kink, and in a further run with one halogen. Either can give etching, which may or may not be real. Where DFT's layers of a compound film's own elements, or of Al or Zn, gather into islands, atoms also pass straight between those and the solids, which can speed etching as well as growth, though a step's values are a lone adatom's. Other atoms first have to leave theirs.", "simulation": "Our own mean-field rate equations, with 15 sites a nm² and nothing fitted to measurements, ran from the clean face for up to 100 cycles. Residues can go on building up for thousands, so even a growth that isn't marked as still changing may later fall, or stop. By-products never return, one with a metal, Si or B but no C or H leaves no faster than its vapour pressure in that functional allows (where it isn't also a reactant, and the calculated solids and 100 Pa of O2 can make it up; RPBE's is often many powers of ten above the others', and can give false etching), and the face keeps its structure. In a cycle, residues stay on top and block the face, and a solid that their chemical potentials favour is only noted. The precursor was also run by itself, on the steps that all its cycles on this face share, and once more with its metal's carbides, nitrides, oxides and phosphides free to grow and one atomic layer of the film within reach. Any carbon of its own can also become graphite, with no barrier, in a third such run, and in no other. In those three its own O, and its N except on a nitride, are crowded as its other fragments are. No other solid has a surface of its own, so the model can miss the growth of an oxide that ends a real window. The cycles ended sooner only where they repeated exactly, or were very slow to integrate. Any others are marked as still changing if their deposit varied by over 5% plus 0.005 atoms a nm² in the last 30, unless they swing. A swing's mean can depend on the time steps. The metal and each calculated compound of the film's two elements can grow, with no barrier to nucleation or to mixing, though a bare metal atom reaches a compound only through its pure solid, and one atomic layer of the earlier film can react in each cycle, or in the whole of a reactant's run by itself. Many windows rest on that depth. Bare foreign adatoms that are under 1e-20 a site name no solid, unless the face also holds islands of them, or bare carbon chains.", "crowding": "A fragment's binding weakens as in DFT's layers of it, or of one with the same two or more atoms other than H, and steeply beyond the densest, which a small cell can make too sharp for a large ligand. Any other, and NH3, is raised by the layer's spreading pressure times its van der Waals footprint, and if it's volatile by at most its binding. Any attraction in DFT's layers is left out, unless single atoms gather into islands. A gas with a calculated vapour pressure counts as volatile above 1e-4 Pa, a sharp switch that can itself start or stop the growth. Only this cycle's own layers lend their curves, so another cycle on this face may crowd the same fragment differently. A molecule that may lie on top of the layer takes almost no room, so one that evaporates slowly can pile up past a layer. A metal complex's saddle is raised as its reactants are, and any other by the mean of its two sides. There are no hydrogen bonds between unlike species, so NH3 and H2O are hindered too much. In 5678 of our rev-vdW-DF2 calculations of a fragment or a saddle in a layer of another, made after this rule was chosen, the mean rise was 0.52 eV, and 0.80 eV by this rule, whose mean error was 0.50 eV (77% of the rises' mean size). 40% of those layers were of O, CO, Cl or F, and 75% on pure metals. A full layer can jam, since a step's products need their whole size in it, which can give a false lack of growth. Growth can be very sensitive to those sizes: making one residue 7% smaller cut one cycle's a hundredfold, and giving fragments that differ only in H their own sizes, in place of one, moved some onsets by over 200 K, in several functionals alike. The model also assumes that H crowds only H, that bare metal atoms crowd only each other, that a co-reactant's own O, N, halogen, Si, B, Al or Zn species crowd only each other (but for O beside a halide or oxide precursor), and that all the rest crowd each other. In DFT's layers those groups do crowd each other. The assumption stands in for a real layer's defects and for reactions on top of it, so the groups' amounts can add up to more than a real face holds. One further run has a single group. Where a layer was calculated in two cells, and its lone fragment binds more strongly in the wider one than in the narrower, that gain is left out, as is any smaller repulsion."}, "checks_against_measurements": ["This model missed our pass mark against published processes (70% of each outcome right, and temperatures within 50 K, better than guessing their median and 75% in order). So did an earlier version, whose cases guided its changes. It ran at its own doses, on flat faces, and is fitted to no case, but wasn't built blind to any. Growth counted, self-limited or not, at any temperature that the paper tried, unless one foreign solid stayed favoured. The figures are rev-vdW-DF2's. Its new cases are too few for a pass. Of 6 processes that grew the metal, it grew it in 3, but all of those are just old cases with one more dose. In 6 that grew an oxide or a nitride, it grew no metal, but nothing else either. For 7 precursors, its temperatures of decomposition were a mean 219 K from the published ones (42% of the absolute temperature; +162 K with its sign), or 120 K (23%; +40 K) if their carbon can become graphite, against 85 K for guessing their median. Many of the published ones are only upper bounds, and one is disputed. On the old cases, which are no test of the changes, it grew the metal in 19 of the 24 that did (RPBE in 4, and rev-vdW-DF2 in 2 if every adsorbate crowds every other), and wrongly in 3 of the 11 that didn't. It was off by 78 K (16%; +58 K) in 18 lowest reported temperatures of growth, against 47 K for guessing, and by 267 K (50%; +255 K) in 8 of decomposition, or 126 K (24%; +37 K) with graphite, against 86 K. Temperatures outside 50 to 650 °C count as those ends, and without graphite 9 of the 15 precursors didn't decompose below 650 °C. Most of the processes that grew the metal burn the ligands of Ru, Rh or Ir, and none confirms the model's growth from a chloride, or of a silicide or an aluminide.", "Against the tabulated enthalpies of 26 whole reactions of 12 precursors (halides, carbonyls and RuO₄), for each molecule of precursor, the mean absolute error was 1.57 eV (47% of the mean size) in rev-vdW-DF2, 1.59 (47%) in r²SCAN+rVV10, 1.94 (57%) in optB88-vdW and 1.76 (52%) in RPBE. Every one was too far uphill in every method, so the methods' spread doesn't show this error. VASP repeated three of them in all but RPBE, and was a further 0.05 to 0.36 eV uphill (2% to 13% of the error). In rev-vdW-DF2, 93 differences between them of over 0.3 eV (5.1 on average) were 15% off, and 95% had the right sign. So rev-vdW-DF2 missed our pass mark (0.5 eV and 15%). For 3 that burn two precursors' ligands, the mean absolute error was 5.53 eV (8.9% of the mean size) in rev-vdW-DF2, 4.46 (7.1%) in r²SCAN+rVV10, 5.67 (9.1%) in optB88-vdW and 4.88 (7.8%) in RPBE. So rev-vdW-DF2 missed our pass mark (the same).", "Against 15 barriers of small molecules on Ru, Rh, Ir and NiAl, derived from measurements (three are those of functionals that match molecular beams, one of them RPBE), the mean absolute error was 0.41 eV (46% of the mean size) in rev-vdW-DF2, 0.50 (55%) in r²SCAN+rVV10, 0.35 (39%) in optB88-vdW and 0.16 (18%) in RPBE. On average rev-vdW-DF2 put the 7 from the gas 0.56 eV (77%) too low, the 5 splittings on the surface 0.29 eV (31%) too low and the 3 recombinations 0.28 eV (22%) too high. In rev-vdW-DF2, 29 differences between them of over 0.2 eV (0.87 on average) were 58% off, and 86% had the right sign. So rev-vdW-DF2 missed our pass mark (0.2 eV and 25%, with differences under 50% off and 85% right in sign). RPBE met it. Trends between faces are barely tested. No measured case had a halogen, a precursor or a large ligand, or was on Mo or a silicide.", "Against 9 binding energies of H, O and small molecules on Ru, Rh and Ir, derived from measurements, the mean absolute error was 0.33 eV (29% of the mean size) in rev-vdW-DF2, 0.49 (43%) in r²SCAN+rVV10, 0.33 (29%) in optB88-vdW and 0.29 (25%) in RPBE. In rev-vdW-DF2, all of them were too strong. RPBE's error is mostly that of NH₃ and two alkanes, which it binds too weakly or not at all. In rev-vdW-DF2, 7 differences between them of over 0.2 eV (0.61 on average) were 25% off, and 100% had the right sign. So rev-vdW-DF2 missed our pass mark (0.2 eV and 25%, with differences under 50% off and 85% right in sign). Trends between faces are barely tested. No measured case had a halogen, a precursor or a large ligand, or was on Mo or a compound."], "this_network": {"fragments": 69, "steps": {"with a saddle": 99, "with an estimated top": 4, "dropped, since a fragment of theirs falls apart by itself": 1}, "layers": 14}, "how_steps_are_given": "Each functional's list is the reaction energy and the barrier (electronic, in eV), and log10 of the rate constant per second at 200, 300 and 400 °C. All are for the bare face, and count from reactants that lie apart, so crowding changes them. A rate is the constant times each reactant's coverage, and a landing's is for one site at its dose's pressure. The bonds and the prefactor are rev-vdW-DF2's, and the prefactor goes with the electronic barrier at 300 °C. The lists of fastest steps rank only scissions, chosen transfers and desorption, and not additions or most other reverse steps, which may be faster.", "cycle": {"simulation": "rev-vdW-DF2's at 275 °C", "outcome": "self-limited growth", "its last cycle's balance for each Ir atom, to two figures, without traces but with side reactions, which an endless supply of gas can make huge": "Ir(CH2CHCH2)(CO)3(g) + 0.99 AlI3(g) + 0.5 H2(g) → IrAl(s) + 0.87 CH3CHCH2(g) + 0.16 C2H4(g) + 3 CO(g) + 1.5 I2(g)", "doubt": "For its gases to leave at 275 °C, the model's crowding has to weaken their binding: I2's by at least 1.8 eV. On a real face they may stay, or react in another way.", "route": "One closed route along that cycle's net flows, for one unit of IrAl. Others run beside it, so its net reaction needn't be the balance.", "net": {"reaction": "Ir(CH2CHCH2)(CO)3(g) + AlI3(g) + 1/2 H2(g) → IrAl(s) + CH3CHCH2(g) + 3 CO(g) + 3/2 I2(g)", "electronic energy, and free energy at 200, 300 and 400 °C with each gas at 1 bar, in eV": {"rev-vdW-DF2": [2.27, 0.24, -0.17, -0.56], "r²SCAN+rVV10": [2.43, 0.4, -0.01, -0.4], "optB88-vdW": [2.3, 0.27, -0.14, -0.53], "RPBE": [2.22, 0.18, -0.22, -0.61]}, "agreement": "The functionals agree on the sign at 300 °C, where they differ by up to 0.21 eV, or 156% of its mean size.", "by_other_methods": {"about": "Enthalpy at 298 K, partly from measurement. The gases and the solid's free atoms are in each method, in Gaussians, with rev-vdW-DF2's vibrations. The atoms condense by their elements' measured enthalpies of sublimation (CRC Handbook, 2000), and a compound forms from its elements in rev-vdW-DF2. It has no spin–orbit coupling, whose lowering of a heavy atom would put deposition further downhill. No rate or simulation uses it. Against the tabulated enthalpies of 12 reductions of gaseous halides and oxides by H₂, the mean absolute error was 0.46 eV (20% of the mean size) in ωB97M-V, 0.55 (23%) in ωB97M(2) and 0.35 (15%) in CCSD(T). So ωB97M-V missed our pass mark (0.5 eV and 15%). On the 26 reactions by which the slabs' methods were checked, the mean absolute error was 0.72 eV (21% of the mean size) in ωB97M-V, 0.85 (25%) in ωB97M(2) and 0.32 (9.4%) in CCSD(T). On the 3 that burn ligands, the mean absolute error was 1.68 eV (2.7% of the mean size) in ωB97M-V, 1.68 (2.7%) in ωB97M(2) and 0.32 (2.1%) in CCSD(T) (on the 1 that gave a value). No scored case had Rh or Ir.", "enthalpy_at_25_°C_eV": {"CCSD(T)": 2.06, "ωB97M-V": 1.74, "ωB97M(2)": 2.72}}}, "doses": [{"dose": "Ir(CH2CHCH2)(CO)3", "sum": "Ir(CH2CHCH2)(CO)3(g) → Ir(s) + CHCHCH* + 3 CO(g) + H2(g)", "steps": [{"step": "Ir(CH2CHCH2)(CO)3(g) → Ir(CH2CHCH2)(CO)3*", "rev-vdW-DF2": [-3.61, 0.0, 3.7, 3.6, 3.6], "r²SCAN+rVV10": [-4.06, 0.0, 3.7, 3.6, 3.6], "optB88-vdW": [-3.5, 0.0, 3.7, 3.6, 3.6], "RPBE": [-1.69, 0.0, 3.7, 3.6, 3.6]}, {"step": "Ir(CH2CHCH2)(CO)3* → Ir(CO)3* + CH2CHCH2*", "rev-vdW-DF2": [-0.46, 0.47, 9.1, 10.0, 10.6], "r²SCAN+rVV10": [-0.47, 0.56, 8.2, 9.2, 9.9], "optB88-vdW": [-0.42, 0.36, 10.3, 10.9, 11.4], "RPBE": [-0.65, 0.27, 11.2, 11.7, 12.1], "bonds_at_the_saddle": "Ir–C 3.47 Å", "log10_prefactor": 14.1}, {"step": "Ir(CO)3* → Ir(CO)2* + CO*", "rev-vdW-DF2": [-0.51, 0.12, 11.4, 11.6, 11.8], "r²SCAN+rVV10": [-0.62, 0.09, 11.7, 11.9, 12.0], "optB88-vdW": [-0.56, 0.11, 11.5, 11.7, 11.9], "RPBE": [-0.68, 0.1, 11.6, 11.8, 12.0], "bonds_at_the_saddle": "Ir–C 2.55 Å", "log10_prefactor": 12.7}, {"step": "Ir(CO)2* → Ir(CO)* + CO*", "rev-vdW-DF2": [0.03, 0.57, 6.6, 7.6, 8.3], "r²SCAN+rVV10": [0.0, 0.54, 6.9, 7.8, 8.5], "optB88-vdW": [0.04, 0.63, 5.9, 7.1, 7.8], "RPBE": [0.02, 0.74, 4.8, 6.1, 7.0], "bonds_at_the_saddle": "Ir–C 2.59 Å", "log10_prefactor": 12.6}, {"step": "CH2CHCH2* → CH2CHCH* + H*", "rev-vdW-DF2": [0.25, 0.9, 4.9, 6.3, 7.4], "r²SCAN+rVV10": [0.22, 0.88, 5.1, 6.5, 7.5], "optB88-vdW": [0.27, 0.94, 4.4, 6.0, 7.1], "RPBE": [0.29, 0.93, 4.6, 6.1, 7.2], "bonds_at_the_saddle": "C–H 1.45 Å", "log10_prefactor": 14.3}, {"step": "CH2CHCH* → CHCHCH* + H*", "rev-vdW-DF2": [-0.42, 0.36, 10.5, 11.0, 11.4], "r²SCAN+rVV10": [-0.5, 0.29, 11.3, 11.7, 11.9], "optB88-vdW": [-0.4, 0.44, 9.7, 10.3, 10.8], "RPBE": [-0.44, 0.38, 10.3, 10.9, 11.2], "bonds_at_the_saddle": "C–H 1.51 Å", "log10_prefactor": 14.2}, {"step": "Ir(CO)* → Ir* + CO*", "rev-vdW-DF2": [0.16, 0.66, 5.6, 6.8, 7.7], "r²SCAN+rVV10": [0.14, 0.62, 6.0, 7.2, 8.0], "optB88-vdW": [0.18, 0.73, 4.9, 6.2, 7.2], "RPBE": [0.21, 0.85, 3.6, 5.1, 6.2], "bonds_at_the_saddle": "Ir–C 2.38 Å", "log10_prefactor": 12.6}, {"step": "CO* → CO(g)", "times": "3", "rev-vdW-DF2": [2.19, 2.19, -6.7, -2.8, -0.1], "r²SCAN+rVV10": [2.42, 2.42, -9.0, -4.7, -1.7], "optB88-vdW": [2.11, 2.11, -5.8, -2.0, 0.6], "RPBE": [1.85, 1.85, -3.1, 0.2, 2.5], "log10_prefactor": 16.5}, {"step": "2 H* → H2*, with no saddle by assumption", "note": "Many starts of H2* fell apart as they relaxed on the learned potential PET-MAD, so the simulation lets it split and rejoin with no saddle, beside any path that has one. DFT didn't test that.", "reaction_energy_eV": {"rev-vdW-DF2": 1.2, "r²SCAN+rVV10": 1.43, "optB88-vdW": 1.09, "RPBE": 1.04}}, {"step": "H2* → H2(g)", "rev-vdW-DF2": [0.04, 0.04, 11.7, 11.6, 11.5], "r²SCAN+rVV10": [0.04, 0.04, 11.7, 11.6, 11.5], "optB88-vdW": [0.06, 0.06, 11.5, 11.5, 11.4], "RPBE": [-0.01, 0.0, 12.2, 12.0, 11.9], "log10_prefactor": 11.9}, {"step": "Ir* → Ir(s)", "reaction_energy_eV": {"rev-vdW-DF2": -1.71, "r²SCAN+rVV10": -1.82, "optB88-vdW": -1.55, "RPBE": -1.53}}]}, {"dose": "AlI3", "sum": "Ir(s) + AlI3(g) → IrAl(s) + 3/2 I2(g)", "steps": [{"step": "AlI3(g) → AlI3*", "rev-vdW-DF2": [-3.26, 0.0, 4.6, 4.6, 4.5], "r²SCAN+rVV10": [-3.6, 0.0, 4.4, 4.6, 4.5], "optB88-vdW": [-3.19, 0.0, 4.6, 4.6, 4.5], "RPBE": [-1.97, 0.0, 4.6, 4.6, 4.5]}, {"step": "AlI3* → AlI* + 2 I*, with no saddle by assumption", "note": "Many starts of AlI3* fell apart as they relaxed on the learned potential PET-MAD, so the simulation lets it split and rejoin with no saddle, beside any path that has one. DFT didn't test that.", "reaction_energy_eV": {"rev-vdW-DF2": -0.53, "r²SCAN+rVV10": -0.68, "optB88-vdW": -0.4, "RPBE": -0.55}}, {"step": "AlI* → Al* + I*", "rev-vdW-DF2": [0.22, 0.58, 6.2, 7.2, 8.0], "r²SCAN+rVV10": [0.24, 0.65, 5.4, 6.6, 7.4], "optB88-vdW": [0.33, 0.61, 5.9, 7.0, 7.8], "RPBE": [0.63, 0.87, 3.1, 4.7, 5.8], "bonds_at_the_saddle": "Al–I 2.78 Å", "log10_prefactor": 12.3}, {"step": "Ir(s) + Al* → IrAl(s)", "reaction_energy_eV": {"rev-vdW-DF2": -0.97, "r²SCAN+rVV10": -1.13, "optB88-vdW": -0.99, "RPBE": -1.17}}, {"step": "2 I* → I2(g)", "times": "3/2", "note": "No minimum was found for I2*, whose pieces stand for it.", "rev-vdW-DF2": [3.62, 3.62, -22.3, -15.7, -11.1], "r²SCAN+rVV10": [4.08, 4.08, -27.1, -19.7, -14.6], "optB88-vdW": [3.49, 3.49, -20.9, -14.6, -10.2], "RPBE": [2.67, 2.67, -12.2, -7.4, -4.0], "log10_prefactor": 16.1}]}, {"dose": "H2", "sum": "CHCHCH* + 3/2 H2(g) → CH3CHCH2(g)", "steps": [{"step": "H2(g) → H2*", "times": "3/2", "rev-vdW-DF2": [-0.04, 0.0, 5.8, 5.7, 5.7], "r²SCAN+rVV10": [-0.04, 0.0, 5.8, 5.7, 5.7], "optB88-vdW": [-0.06, 0.0, 5.8, 5.7, 5.7], "RPBE": [0.01, 0.01, 5.8, 5.7, 5.7]}, {"step": "H2* → 2 H*, with no saddle by assumption", "times": "3/2", "note": "Many starts of H2* fell apart as they relaxed on the learned potential PET-MAD, so the simulation lets it split and rejoin with no saddle, beside any path that has one. DFT didn't test that.", "reaction_energy_eV": {"rev-vdW-DF2": -1.2, "r²SCAN+rVV10": -1.43, "optB88-vdW": -1.09, "RPBE": -1.04}}, {"step": "CHCHCH* + H* → CH2CHCH*", "rev-vdW-DF2": [0.42, 0.79, 4.3, 5.8, 6.8], "r²SCAN+rVV10": [0.5, 0.79, 4.3, 5.8, 6.8], "optB88-vdW": [0.4, 0.84, 3.8, 5.3, 6.4], "RPBE": [0.44, 0.82, 3.9, 5.5, 6.5], "bonds_at_the_saddle": "C–H 1.51 Å", "log10_prefactor": 12.7}, {"step": "CH2CHCH* + H* → CH2CHCH2*", "rev-vdW-DF2": [-0.25, 0.65, 5.6, 6.8, 7.7], "r²SCAN+rVV10": [-0.22, 0.66, 5.5, 6.7, 7.6], "optB88-vdW": [-0.27, 0.68, 5.3, 6.6, 7.5], "RPBE": [-0.29, 0.64, 5.7, 6.9, 7.8], "bonds_at_the_saddle": "C–H 1.45 Å", "log10_prefactor": 12.5}, {"step": "CH2CHCH2* + H* → CH3CHCH2*", "rev-vdW-DF2": [0.26, 0.94, 2.3, 4.1, 5.3], "r²SCAN+rVV10": [0.3, 0.94, 2.4, 4.1, 5.4], "optB88-vdW": [0.18, 0.99, 1.9, 3.7, 5.0], "RPBE": [0.11, 0.94, 2.4, 4.1, 5.4], "bonds_at_the_saddle": "C–H 1.48 Å", "log10_prefactor": 12.4}, {"step": "CH3CHCH2* → CH3CHCH2(g)", "rev-vdW-DF2": [1.27, 1.27, 4.7, 6.9, 8.4], "r²SCAN+rVV10": [1.5, 1.5, 2.2, 4.8, 6.6], "optB88-vdW": [1.19, 1.19, 5.5, 7.6, 9.0], "RPBE": [0.43, 0.43, 13.0, 13.1, 13.1], "log10_prefactor": 18.0}]}]}, "competing_reactions": {"fastest_steps_of_each_reactant_and_ligand": {"Ir(CH2CHCH2)(CO)3*": [{"step": "Ir(CH2CHCH2)(CO)3* → Ir(CO)3* + CH2CHCH2*", "values": "as above"}, {"step": "Ir(CH2CHCH2)(CO)3* → Ir(CH2CHCH2)(CO)2* + CO*", "rev-vdW-DF2": [-0.88, 0.51, 7.7, 8.6, 9.2], "r²SCAN+rVV10": [-1.01, 0.5, 7.8, 8.7, 9.3], "optB88-vdW": [-0.86, 0.53, 7.5, 8.4, 9.1], "RPBE": [-1.22, 0.48, 8.0, 8.9, 9.4], "bonds_at_the_saddle": "Ir–C 2.60 Å", "log10_prefactor": 13.1}, {"step": "Ir(CH2CHCH2)(CO)3* + H* → Ir(CO)3* + CH3CHCH2*", "note": "Its top isn't a converged saddle, but is held where a learned potential's was.", "rev-vdW-DF2": [-0.2, 0.77, 5.9, 7.2, 8.2], "r²SCAN+rVV10": [-0.17, 0.87, 4.8, 6.3, 7.4], "optB88-vdW": [-0.24, 0.71, 6.6, 7.8, 8.7], "RPBE": [-0.54, 0.64, 7.3, 8.4, 9.2], "log10_prefactor": 14.0}, {"step": "Ir(CH2CHCH2)(CO)3* → Ir(CH2CHCH2)(CO)3(g)", "rev-vdW-DF2": [3.61, 3.61, -17.9, -11.3, -6.7], "r²SCAN+rVV10": [4.06, 4.06, -22.7, -15.3, -10.1], "optB88-vdW": [3.5, 3.5, -16.7, -10.3, -5.9], "RPBE": [1.69, 1.69, 2.6, 5.6, 7.7], "log10_prefactor": 20.4}], "AlI3*": [{"step": "AlI3* → AlI* + 2 I*, with no saddle by assumption", "values": "as above"}, {"step": "AlI3* → AlI2* + I*", "rev-vdW-DF2": [-0.03, 0.03, 12.0, 12.1, 12.1], "r²SCAN+rVV10": [-0.07, 0.01, 12.3, 12.3, 12.3], "optB88-vdW": [0.04, 0.05, 11.8, 11.9, 12.0], "RPBE": [-0.06, 0.06, 11.7, 11.9, 11.9], "bonds_at_the_saddle": "Al–I 3.28 Å", "log10_prefactor": 12.4}, {"step": "AlI3* → AlI3(g)", "rev-vdW-DF2": [3.26, 3.26, -16.5, -10.7, -6.6], "r²SCAN+rVV10": [3.6, 3.6, -20.2, -13.7, -9.2], "optB88-vdW": [3.19, 3.19, -15.7, -10.0, -6.0], "RPBE": [1.97, 1.97, -2.7, 0.7, 3.1], "log10_prefactor": 18.0}], "H2*": [{"step": "H2* → 2 H*, with no saddle by assumption", "values": "as above"}, {"step": "H2* → H2(g)", "values": "as above"}, {"step": "H2* → 2 H*", "rev-vdW-DF2": [-1.2, 0.11, 10.2, 10.4, 10.5], "r²SCAN+rVV10": [-1.43, 0.03, 11.0, 11.0, 11.1], "optB88-vdW": [-1.09, 0.13, 10.0, 10.2, 10.3], "RPBE": [-1.04, 0.21, 9.1, 9.5, 9.8], "bonds_at_the_saddle": "H–H 0.77 Å", "log10_prefactor": 11.3}], "CH2CHCH2*": [{"step": "CH2CHCH2* → CH2CHCH* + H*", "values": "as above"}], "CO*": [{"step": "CO* → CO(g)", "values": "as above"}, {"step": "CO* → C* + O*", "rev-vdW-DF2": [1.5, 2.81, -17.1, -12.0, -8.4], "r²SCAN+rVV10": [1.54, 3.0, -19.1, -13.7, -9.8], "optB88-vdW": [1.4, 2.82, -17.2, -12.1, -8.5], "RPBE": [2.09, 3.19, -21.1, -15.4, -11.3], "bonds_at_the_saddle": "C–O 1.79 Å", "log10_prefactor": 12.7}]}, "the_precursor_alone": {"about": "One dose and purge of the precursor on the clean face at 400 °C, in rev-vdW-DF2's simulation.", "gases_given_off_less_taken_up_per_nm2": {"CO(g)": 67, "C2H2(g)": 28, "H2(g)": 28, "Ir(CH2CHCH2)(CO)3(g)": -22, "CH3CHCH2(g)": 0.038}, "left_on_each_nm2": {"C2*": 5.6, "Ir*": 0.068}, "one_of_its_routes": "Ir(CH2CHCH2)(CO)3(g) → Ir(s) + 3/2 C2H2(g) + 3 CO(g) + H2(g)", "steps": [{"step": "Ir(CH2CHCH2)(CO)3(g) → Ir(CH2CHCH2)(CO)3*", "values": "as above"}, {"step": "Ir(CH2CHCH2)(CO)3* → Ir(CO)3* + CH2CHCH2*", "values": "as above"}, {"step": "Ir(CO)3* → Ir(CO)2* + CO*", "values": "as above"}, {"step": "Ir(CO)2* → Ir(CO)* + CO*", "values": "as above"}, {"step": "CH2CHCH2* → CH2CHCH* + H*", "values": "as above"}, {"step": "CH2CHCH* → CHCHCH* + H*", "values": "as above"}, {"step": "CHCHCH* → C2H2* + CH*", "rev-vdW-DF2": [0.21, 1.34, -0.8, 1.5, 3.2], "r²SCAN+rVV10": [0.02, 1.31, -0.5, 1.8, 3.4], "optB88-vdW": [0.35, 1.47, -2.3, 0.4, 2.2], "RPBE": [0.33, 1.5, -2.6, 0.1, 2.0], "bonds_at_the_saddle": "C–C 2.13 Å", "log10_prefactor": 13.3}, {"step": "Ir(CO)* → Ir* + CO*", "values": "as above"}, {"step": "CO* → CO(g)", "times": "3", "values": "as above"}, {"step": "2 CH* → C2H2*", "times": "1/2", "rev-vdW-DF2": [-1.17, 0.81, 3.3, 4.8, 5.9], "r²SCAN+rVV10": [-1.2, 0.86, 2.7, 4.4, 5.5], "optB88-vdW": [-1.25, 0.73, 4.1, 5.5, 6.5], "RPBE": [-1.05, 0.98, 1.5, 3.4, 4.7], "bonds_at_the_saddle": "C–C 2.18 Å", "log10_prefactor": 12.0}, {"step": "C2H2* → C2H2(g)", "times": "3/2", "rev-vdW-DF2": [2.75, 2.75, -11.4, -6.5, -3.0], "r²SCAN+rVV10": [3.1, 3.1, -15.1, -9.5, -5.6], "optB88-vdW": [2.6, 2.6, -9.8, -5.1, -1.8], "RPBE": [2.08, 2.08, -4.2, -0.5, 2.1], "log10_prefactor": 17.7}, {"step": "2 H* → H2*, with no saddle by assumption", "values": "as above"}, {"step": "H2* → H2(g)", "values": "as above"}, {"step": "Ir* → Ir(s)", "values": "as above"}]}, "by_thermodynamics": {"about": "Each reactant's most favourable overall reaction by itself or with the film, whatever its rate, among the calculated solids and this network's gases, by rev-vdW-DF2's free energy at 300 °C.", "Ir(CH2CHCH2)(CO)3": {"reaction": "2 IrAl(s) + Ir(CH2CHCH2)(CO)3(g) → Al2O3(s) + 3 Ir(s) + 19/4 C(s) + 5/4 CH4(g)", "electronic energy, and free energy at 200, 300 and 400 °C with each gas at 1 bar, in eV": {"rev-vdW-DF2": [-10.09, -9.28, -9.12, -8.95], "r²SCAN+rVV10": [-10.71, -9.9, -9.74, -9.56], "optB88-vdW": [-10.53, -9.72, -9.56, -9.38], "RPBE": [-6.9, -6.1, -5.93, -5.76]}, "agreement": "The functionals agree on the sign at 300 °C, where they differ by up to 3.81 eV, or 44% of its mean size."}, "AlI3": "none", "H2": "none"}, "decomposition_in_the_gas": {"method": "Single points in Gaussian bases in our DFT code, on PBE0-D3(BJ) structures, for the single steps that a search with the learned potential OrbMol-v2 found likeliest. Saddles have transition-state theory's rates, and bonds that break without one a ceiling, from rejoining at every collision. The rates are for 10 Pa of the vapour in 100 Pa of N2, and are forward ones alone, so less is lost where the products rejoin. Surfaces, chains and routes of several steps aren't counted, and can be far faster. Against 5 measured rates of silanes' and aluminium alkyls' eliminations at high pressure, the rates were off by a mean factor of 18.1 in ωB97M-V, 19.8 in PBE0-D3(BJ) and 86.0 in r²SCAN-D4. As free-energy barriers, in ωB97M-V, 8 differences between them of over 0.2 eV (0.68 on average) were 29% off, and 100% had the right sign. So ωB97M-V missed our pass mark (tenfold, with differences under 50% off and 85% right in sign). No transition metal's rate was checked, nor the slowing at low pressure. These rates aren't in the simulation.", "Ir(CH2CHCH2)(CO)3": {"fastest_at_400_°C": "Ir(CH2CHCH2)(CO)3 → Ir(CH2CHCH2)(CO)2 + CO", "log10 of a ceiling on the calculated channels' forward rate per second at 200, 300 and 400 °C": {"ωB97M-V": [6.3, 6.6, 6.7], "PBE0-D3(BJ)": [5.6, 6.2, 6.6], "r²SCAN-D4": [5.3, 6.1, 6.5], "ωB97M(2)": [5.9, 6.4, 6.7], "CCSD(T)": [6.3, 6.7, 6.7]}}, "AlI3": {"fastest_at_400_°C": "AlI3 → AlI2 + I", "log10 of a ceiling on the calculated channels' forward rate per second at 200, 300 and 400 °C": {"ωB97M-V": [-21.0, -15.3, -11.3], "PBE0-D3(BJ)": [-20.9, -15.2, -11.2], "r²SCAN-D4": [-20.4, -14.8, -10.9], "ωB97M(2)": [-22.0, -16.1, -12.0], "CCSD(T)": [-21.9, -16.1, -12.0]}, "notes_on_the_results": {"doubts": ["The splitting of Al2I6 isn't counted as decomposition. In ωB97M-V, 14.1% of the formula units in 10 Pa are single AlI3 at 100 °C, and 100% at 400 °C. The total lacks their reactions with each other, and the oligomers' own channels."]}}, "H2": {"fastest_at_400_°C": "H2 → 2 H", "log10 of a ceiling on the calculated channels' forward rate per second at 200, 300 and 400 °C": {"ωB97M-V": [-39.8, -31.6, -25.8], "PBE0-D3(BJ)": [-38.0, -30.1, -24.5], "r²SCAN-D4": [-39.4, -31.3, -25.6], "ωB97M(2)": [-39.8, -31.6, -25.8], "CCSD(T)": [-40.2, -31.9, -26.1]}}}}, "simulated_growth": {"about": "Simulated every 25 °C. Growth is the metal's atoms a nm² in the last cycle, and counts from 0.15. It's unlimited, as in chemical vapour deposition, if it's over 30 or if a dose of the precursor by itself still deposits over a quarter as much after 200 to 1,900 s of it, on the shared steps, which lack any traps or routes that this cycle's add. That deposit may then still be changing, by tenfold or more. What one reactant deposits otherwise is named at about that share, and etching is a net loss of the metal. Such rates assume an endless supply of gas. Self-limited growth needn't be saturated, since the cycle may clear the residues that stop a reactant by itself. A window is where growth is self-limited, the metal's share of the deposit is within 9 at.% of the film's, the precursor doesn't go on depositing with its residues, and no foreign solid is named. One is named only if it's favoured at the end of every dose (in unlimited growth, of the precursor's), among the elements and the incomplete set of compounds, nearly all binary, that were calculated. The face also has to hold over one atom a nm² of each of its foreign elements, even if only in whole ligands, so a solid may be favoured within a window too. Of several, the one that gains most for each of its atoms is named, though another may be more stable. Wherever growth passed those tests as self-limited, up to five cycles were also run with the precursor's dose 100 times as long, and likewise with that of any co-reactant with Al or Zn. The precursor's part of a deposit is its metal, and that co-reactant's is all the rest. Unless that part was then under 4.5 atoms a nm², or under 7.5 times the usual growth, whole runs followed with the dose 10 and 100 times as long, and one that swings gives its mean. A rise from one length to the next is steep if each usual dose's length adds over 0.15 atoms a nm², and over a quarter of the usual growth. Growth doesn't count as self-limited where that part passes 45 atoms a nm² (80 for the precursor on a metal, with a co-reactant of Si or B, or with one of Al or Zn where the precursor alone deposits under 0.15) with or after a steep rise, even if it then levels off. Where the hundredfold dose gave under 45, but over 13.5 and over 22.5 times the usual growth, a dose 1,000 times as long was run too, which counts only if its own rise is steep. All those runs start from the clean face, which a longer dose can poison sooner, so a rise can be missed. The amounts are given up to 400 °C, and not for the further runs. All four functionals put every checked deposition from a halide, a carbonyl or RuO4 too far uphill, by about half of its enthalpy's mean size, so a lack of growth, or etching, may be false even where they agree.", "doubt": "Any metal from the precursor by itself grows at this compound face's rates, though it would soon cover the face, so such growth may be false. At 350 to 400 °C in rev-vdW-DF2; 375 to 400 °C in r²SCAN+rVV10; 400 °C in RPBE the deposit rises in step with the precursor's dose, though the precursor alone deposits almost nothing. That run has only the shared steps, and may crowd the precursor's own O, N or Si differently, so either result may be false. The precursor's carbon has no sink in the model's main runs, so any that stays shuts the face, and limits the growth by assumption. A lack of deposition by the precursor alone, or a window's upper end, is therefore no sign that it's stable. In the other limit, if its carbon can also become graphite with no barrier, which may be too easy, the precursor alone first goes on depositing at 275 °C in rev-vdW-DF2. Only bare C atoms and chains become graphite, so any other fragments can jam the face, and delay that by over 100 K. Growth counts as self-limited at 650 °C in optB88-vdW; 625 to 650 °C in RPBE, though it's unlimited at a lower temperature. Only thresholds tell the two apart, so it may still rise in step with the dose.", "rev-vdW-DF2": {"outcomes": {"50 °C": "no growth of IrAl", "75 °C": "no growth of IrAl, with solid Al2O3 favoured", "100 to 125 °C": "self-limited growth, with solid Al2O3 favoured", "150 to 325 °C": "self-limited growth", "350 to 400 °C": "growth; the deposit rises steeply with a longer dose of Ir(CH2CHCH2)(CO)3, to several layers", "425 to 650 °C": "unlimited growth, with solid C favoured"}, "°C": [100, 200, 250, 300, 350, 400], "Ir in a cycle": [3.2, 4.0, 4.0, 4.1, 6.1, 23], "Al in a cycle": [3.2, 4.0, 4.0, 4.1, 6.1, 23], "Ir from the precursor alone, with no sink for its carbon": [0.013, 0, 0, 0.018, 0.082, 0.068, 0.028], "Ir from the precursor alone, if its residues can form solids, and its carbon graphite, with no barrier": [0.013, 0, 0, 0.018, 4.1, 5.8, 23], "atoms a nm² in a cycle with longer doses of Ir(CH2CHCH2)(CO)3": {"325 °C": {"times as long": [1, 10, 100], "Ir": [4.6, 8.9, 52], "Al": [4.6, 8.9, 52]}, "350 °C": {"times as long": [1, 10, 100], "Ir": [6.1, 22, 180], "Al": [6.1, 22, 180]}, "375 °C": {"times as long": [1, 10, 100], "Ir": [10, 64, 560], "Al": [10, 64, 560]}, "400 °C": {"times as long": [1, 10, 100], "Ir": [23, 180, 1600], "Al": [23, 180, 1600]}}, "C left in broken ligands by its first dose": [1.1, 7.8, 12, 12, 12, 12, 11], "at_75_°C_where_the_cycles_give_no_growth": {"left_on_each_nm2": {"H*": 7.6, "I*": 2.6, "AlI3*": 1.4}, "most_limiting_step": "None was found within a few cycles, but making Ir(CH2CHCH2)(CO)3* + H* → Ir(CO)3* + CH3CHCH2* ten times faster both ways helps later. Over the last 20 of 200 more cycles the mean growth is 0.0099 with that haste, and 0.00085 without. No other step was followed so long."}}, "r²SCAN+rVV10": {"outcomes": {"50 °C": "no growth of IrAl", "75 to 100 °C": "no growth of IrAl, with solid Al2O3 favoured", "125 to 150 °C": "self-limited growth, off the film's composition, with solid Al2O3 favoured", "175 °C": "self-limited growth, with solid Al2O3 favoured", "200 to 350 °C": "self-limited growth", "375 to 400 °C": "growth; the deposit rises steeply with a longer dose of Ir(CH2CHCH2)(CO)3, to several layers", "425 to 650 °C": "unlimited growth, with solid C favoured"}, "°C": [100, 200, 250, 300, 350, 400], "Ir in a cycle": [0, 3.1, 4.0, 4.2, 4.0, 5.1, 16], "Al in a cycle": [0, 1.4, 4.0, 4.2, 4.0, 5.1, 16], "Ir from the precursor alone, with no sink for its carbon": [0, 0.012, 0, 0.0068, 0.14, 0.13], "Ir from the precursor alone, if its residues can form solids, and its carbon graphite, with no barrier": [0, 0.012, 0, 0.0068, 4.2, 5.1, 15], "atoms a nm² in a cycle with longer doses of Ir(CH2CHCH2)(CO)3": {"325 °C": {"times as long": [1, 10, 100], "Ir": [6.8, 32], "Al": [6.8, 32]}, "350 °C": {"times as long": [1, 10, 100], "Ir": [5.1, 15, 110], "Al": [5.1, 15, 110]}, "375 °C": {"times as long": [1, 10, 100], "Ir": [7.6, 40, 360], "Al": [7.6, 40, 360]}, "400 °C": {"times as long": [1, 10, 100], "Ir": [16, 120, 1100], "Al": [16, 120, 1100]}}, "C left in broken ligands by its first dose": [3.4, 12, 12, 12, 12, 12], "at_100_°C_where_the_cycles_give_no_growth": {"most_limiting_step": "None was confirmed. Making H2* → H2(g) ten times faster both ways raises the growth a few cycles later from 0.00063 to 0.0011, the most of 17 tried that pile up no residue, but that gain fades. Over the last 20 of 200 more cycles the mean growth is 0.0011 with that haste, and 0.00079 without. No other step was followed so long."}}, "optB88-vdW": {"outcomes": {"50 to 100 °C": "no growth of IrAl", "125 to 150 °C": "self-limited growth, with solid Al2O3 favoured", "175 to 375 °C": "self-limited growth", "400 to 425 °C": "growth; the deposit rises steeply with a longer dose of Ir(CH2CHCH2)(CO)3, to several layers", "450 to 625 °C": "unlimited growth, with solid C favoured", "650 °C": "self-limited growth"}, "°C": [100, 200, 250, 300, 350, 400], "Ir in a cycle": [4.1, 4.1, 4.1, 4.6, 8.6], "Al in a cycle": [4.1, 4.1, 4.1, 4.6, 8.6], "Ir from the precursor alone, with no sink for its carbon": [0.013, 0, 0, 0, 0.08, 0.12, 0], "Ir from the precursor alone, if its residues can form solids, and its carbon graphite, with no barrier": [0.013, 0, 0, 0, 0.083, 8.1], "atoms a nm² in a cycle with longer doses of Ir(CH2CHCH2)(CO)3": {"350 °C": {"times as long": [1, 10, 100], "Ir": [4.6, 7.9, 39], "Al": [4.6, 7.9, 39]}, "375 °C": {"times as long": [1, 10, 100], "Ir": [5.8, 17, 100], "Al": [5.8, 17, 100]}, "400 °C": {"times as long": [1, 10, 100], "Ir": [8.6, 41, 160], "Al": [8.6, 41, 160]}}, "earlier_cycles_that_did_grow_where_the_last_doesn't,_if_ten_or_more": {"100 °C": 11}, "C left in broken ligands by its first dose": [0.3, 6.4, 12, 12, 12, 10, 8.0], "at_100_°C_where_the_cycles_give_no_growth": {"most_limiting_step": "Ir(CH2CHCH2)(CO)* → Ir(CO)* + CH2CHCH2*, in the dose and purge of H2. Its barrier on the bare face is 1.12 eV. Made ten times faster both ways, it raises the growth a few cycles later from 0.1 to 0.67, the most of 16 tried that pile up no residue. Over the last 20 of 200 more cycles the mean growth is 0.56 with that haste, and 0.1 without."}}, "RPBE": {"outcomes": {"50 to 150 °C": "no growth of IrAl", "175 to 375 °C": "self-limited growth", "400 to 425 °C": "growth; the deposit rises steeply with a longer dose of Ir(CH2CHCH2)(CO)3, to several layers", "450 to 600 °C": "unlimited growth, with solid C favoured", "625 to 650 °C": "self-limited growth"}, "°C": [100, 200, 250, 300, 350, 400], "Ir in a cycle": [0, 0.025, 4.0, 4.1, 4.2, 7.1], "Al in a cycle": [0, 0.025, 4.0, 4.1, 4.2, 7.1], "Ir from the precursor alone, with no sink for its carbon": [0.014, 0, 0.019, 0, 0.06, 0.89, 0], "Ir from the precursor alone, if its residues can form solids, and its carbon graphite, with no barrier": [0.014, 0, 0.019, 0, 0.06, 1.9, 7.1], "atoms a nm² in a cycle with longer doses of Ir(CH2CHCH2)(CO)3": {"375 °C": {"times as long": [1, 10, 100], "Ir": [4.9, 91], "Al": [4.9, 91]}, "400 °C": {"times as long": [1, 10, 100], "Ir": [7.1, 35, 280], "Al": [7.1, 35, 280]}}, "C left in broken ligands by its first dose": [12, 12, 12, 7.0, 2.0], "at_150_°C_where_the_cycles_give_no_growth": {"left_on_each_nm2": {"I*": 2.7, "AlI*": 1.9}, "most_limiting_step": "Ir(CH2CHCH)* → Ir* + CH2CHCH*, in the dose and purge of AlI3. Its barrier on the bare face is 1.46 eV. Made ten times faster both ways, it raises the growth a few cycles later from 0.025 to 0.22, the most of 16 tried that pile up no residue. Over the last 20 of 200 more cycles the mean growth is 0.23 with that haste, and 0.025 without. It makes a bare adatom, which real growth may not need."}}, "rev-vdW-DF2, if every adsorbate crowds every other": {"50 to 100 °C": "no growth of IrAl", "125 to 250 °C": "self-limited growth, off the film's composition", "275 to 325 °C": "self-limited growth", "350 to 400 °C": "growth; the deposit rises steeply with a longer dose of Ir(CH2CHCH2)(CO)3, to several layers", "425 to 575 °C": "unlimited growth, with solid C favoured", "600 to 650 °C": "unlimited growth, off the film's composition, with solid C favoured"}, "rev-vdW-DF2, if a metal atom can join or leave the film with one halogen, as at a kink": {"50 °C": "no growth of IrAl", "75 °C": "no growth of IrAl, with solid Al2O3 favoured", "100 to 125 °C": "self-limited growth, with solid Al2O3 favoured", "150 to 325 °C": "self-limited growth", "350 to 400 °C": "growth; the deposit rises steeply with a longer dose of Ir(CH2CHCH2)(CO)3, to several layers", "425 to 650 °C": "unlimited growth, with solid C favoured"}}, "one_simulated_cycle": {"about": "Cycle 3 of rev-vdW-DF2's simulation at 275 °C, on each nm². Only the largest amounts are given.", "doses": [{"dose": "Ir(CH2CHCH2)(CO)3", "gases_given_off_less_taken_up": {"CO(g)": 12, "H2(g)": 4.0, "Ir(CH2CHCH2)(CO)3(g)": -4.0, "C2H2(g)": 0.1, "CH3CHCH2(g)": 0.0098}, "left_after_its_purge": {"I*": 4.8, "CHCHCH*": 3.9, "C2*": 0.059}, "change_in_solids": {"IrAl(s)": 2.3, "Ir(s)": 1.7}}, {"dose": "AlI3", "gases_given_off_less_taken_up": {"I2(g)": 6.0, "AlI3(g)": -4.1, "H2(g)": 0.48, "[AlI3]2(g)": -0.014, "C2H2(g)": 0.0071}, "left_after_its_purge": {"CHCHCH*": 3.5, "I*": 2.6, "AlI*": 2.3, "C2*": 0.54}, "change_in_solids": {"IrAl(s)": 1.7, "Ir(s)": -1.7}}, {"dose": "H2", "gases_given_off_less_taken_up": {"H2(g)": -6.5, "CH3CHCH2(g)": 3.5, "C2H4(g)": 0.65, "AlI3(g)": 0.092, "CH4(g)": 0.084, "HI(g)": 0.016}, "left_after_its_purge": {"I*": 2.6, "AlI*": 2.2, "Al*": 0.071}, "change_in_solids": {}}]}, "simulated_window_up_to_400_°C": {"r²SCAN+rVV10": "200 to 350 °C", "optB88-vdW": "175 to 375 °C", "RPBE": "175 to 375 °C", "rev-vdW-DF2, if every adsorbate crowds every other": "275 to 325 °C", "what the precursor's own deposition leaves of each window if its carbon can also become graphite with no barrier": {"r²SCAN+rVV10": "200 to 275 °C", "optB88-vdW": "175 to 300 °C", "RPBE": "175 to 325 °C"}, "caveat": "Within rev-vdW-DF2's window, a long dose of the precursor by itself favours solid C. It might go on decomposing on that solid, which the model can't show, so a real window may end far lower.", "solids_within_a_cycle": "At 275 °C rev-vdW-DF2 favours solid C after Ir(CH2CHCH2)(CO)3, by 1.91 eV an atom; and C after AlI3, by 1.35 eV an atom. The model keeps such atoms on top, for another dose to remove, so a real film may be less pure, or that solid.", "self-limited growth, without the window's other conditions": {"r²SCAN+rVV10": "125 to 350 °C", "optB88-vdW": "125 to 375 °C", "RPBE": "175 to 375 °C"}}}